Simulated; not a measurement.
{"formula": "Y5Os2O12", "space_group": "C2/m", "property": "relaxed structure and formation energy", "method": {"name": "r²SCAN", "program": "dft", "known_error": "On oxides and halides in our tests, it missed measured formation enthalpies by 0.07 eV per atom and volumes by 1% on average. Its competing phases and elements may have used any of our builds. Put on one zero, their energies agreed within 0.13 meV per atom in nine of ten, but about one magnetic run in fifty ended in another state."}, "notes": ["A learned potential took the relaxation's first steps, and DFT finished it. No distortion of lower symmetry was looked for, except any that an order of spins or orbitals brings, so the crystal may be unstable against one.", "The values with spin–orbit coupling rest on a further run, with no atom moved and the spins started along c. All the others leave it out.", "The hull is built from a list of measured and predicted phases of these elements, in the same method. Most of those were relaxed by a learned potential and then loosely by DFT, which in a few left the potential's cell as it was.", "In our tests the cohesive energies of 22 transition metals missed by 0.4 eV per atom on average, and a compound carries its elements' errors in proportion.", "A label such as Y1 counts that element's sites, in the structure's order.", "The formation energy is relative to hcp Y (ferromagnetic in r²SCAN, unlike the real metal; the moments lower that metal by about 40 meV per Y atom), hcp Os and O₂ molecules.", "Our list of phases has no other structure of this formula, so none was compared.", "Its gap is called direct or indirect in the zone of the magnetic cell, which is twice as large as the crystal's primitive cell and folds its bands.", "The magnetic orders were compared without spin–orbit coupling, which is strong on Os, and can change which is lowest.", "r²SCAN can choose the wrong magnetic order, or give one to a crystal that really has none."], "caution": "Some of these results are doubtful; see the notes after them.", "structure": {"cell": {"a": 12.459, "b": 5.627, "c": 7.448, "beta": 107.7}, "sites": [["Y", "2a", 0, 0, 0], ["Y", "4i", 0.302, 0, 0.1415], ["Y", "4i", 0.3118, 0, 0.6711], ["Os", "4h", 0, 0.2201, 0.5], ["O", "4i", 0.0008, 0, 0.2962], ["O", "4i", 0.4988, 0, 0.3257], ["O", "8j", 0.1533, 0.2517, 0.0734], ["O", "8j", 0.165, 0.2504, 0.5844]], "relaxed_in": "r²SCAN", "before_relaxation": {"source": "a calculated one from the Open Quantum Materials Database", "space_group": "C2/m", "cell": {"a": 12.495, "b": 5.625, "c": 7.455, "beta": 107.62}, "sites": [["Y", "2a", 0, 0, 0], ["Y", "4i", 0.3014, 0, 0.1417], ["Y", "4i", 0.3125, 0, 0.6712], ["Os", "4h", 0, 0.2193, 0.5], ["O", "4i", 0.0009, 0, 0.2962], ["O", "4i", 0.4988, 0, 0.3242], ["O", "8j", 0.1524, 0.2517, 0.0726], ["O", "8j", 0.1661, 0.2528, 0.5853]]}}, "values": {"formation_energy_eV_per_atom": -2.978, "energy_above_hull_meV_per_atom": 7, "cohesive_energy_eV_per_atom": 6.71, "band_gap_eV": 0.54, "gap_is_direct": false, "least_direct_gap_eV": 0.56, "density_g_per_cm3": 6.79, "volume_Å3_per_atom": 13.09, "magnetic_order": "antiferromagnetic", "kind_of_order_is_decided_in_this_method": true, "net_moment_μB_per_formula_unit": 0.0, "formation_energy_with_spin_orbit_eV_per_atom": -2.981, "band_gap_with_spin_orbit_eV": 0.46, "dimensions_of_bonding": 3, "is_polar": false, "nearest_neighbours_Å": {"Os–O": 1.96, "Y–O": 2.2}, "neighbours": {"Y1": "6 O (2 at 2.20 and 4 at 2.31 Å) [YO₆ octahedron, angles 76 to 104°]", "Y2 and Y3": "7 O at 2.24 to 2.45 Å", "Os": "6 O (2 at 1.96, 2 at 1.97 and 2 at 2.04 Å) and 1 Os at 2.48 Å [OsO₆ octahedron, angles 79 to 102°]", "O1": "2 Os at 1.96 Å (78° apart) and 1 Y at 2.20 Å", "O2": "2 Os at 2.04 Å (101° apart) and 2 Y at 2.35 and 2.42 Å", "O3": "4 Y at 2.26 to 2.32 Å", "O4": "1 Os at 1.97 Å and 3 Y (1 at 2.24, 1 at 2.41 and 1 at 2.45 Å)"}, "shortest_distances_of_other_pairs_Å": {"Y–Os": 3.38, "Y–Y": 3.52}, "lowest_mixture_of_other_formulas": [{"formula": "Y3OsO7", "space_group": "C222_1", "share_of_atoms": 0.926, "formation_energy_eV_per_atom": -3.063, "structure_is_from": "Alexandria"}, {"formula": "YOsO4", "space_group": "P-1", "share_of_atoms": 0.063, "formation_energy_eV_per_atom": -2.334, "structure_is_from": "our own calculations"}, {"formula": "Os", "share_of_atoms": 0.011}], "energy_above_that_mixture_meV_per_atom": 7}, "notes_on_the_results": {"notes": ["Through its 6 O, Y1 shares edges with 2 Y, and corners with 8 Y (Y–O–Y 120 to 124°) and 4 Os. Through its 7 O, Y2 shares edges with 7 Y and 2 Os, and corners with 3 Y. Through its 7 O, Y3 shares edges with 6 Y and 2 Os, and corners with 3 Y and 2 Os. Through its 6 O, Os shares edges with 4 Y and 2 Os, and corners with 4 Y.", "The relaxed crystal is itself among the listed phases, one from OQMD.", "Without a U, the gap in r²SCAN of a compound with moments on an open d shell can be several times too narrow."]}, "run_times": {"relaxation_and_ground_state": ["The learned potential PET-MAD, first guess at the structure, which DFT may not use (19 atoms): 10 s on 4 vCPUs (Intel Xeon).", "r²SCAN single point, 17 runs: from 14 s (19 atoms, 50 k-points, light settings) to 2.4 min (38 atoms, 36 k-points, spin-polarised, light settings) on 4 vCPUs, summing to 14 min.", "r²SCAN single point, 2 runs (spin-polarised): 3 s (38 atoms, 36 k-points, light settings) and 4 s (19 atoms, 240 k-points) on one H100 GPU.", "r²SCAN single point (38 atoms, 90 k-points, spin-polarised): 35 s on 16 vCPUs (AMD EPYC).", "r²SCAN relaxation, 2 runs (19 atoms, 72 k-points, 6 steps): 50 s (spin-polarised) and 78 s on 4 vCPUs.", "r²SCAN relaxation, 2 runs: 11 s (19 atoms, 200 k-points, 3 steps) and 29 s (38 atoms, 50 k-points, spin-polarised, 6 steps) on 16 vCPUs (AMD EPYC).", "r²SCAN relaxation, 2 runs (38 atoms, spin-polarised): 5 s (48 k-points, 5 steps) and 6 s (45 k-points, 6 steps) on one H100 GPU.", "r²SCAN single point with band energies, 3 runs (38 atoms, spin-polarised): from 29 s (32 k-points, bands at 13 k-points) to 83 s (90 k-points, bands at 51 k-points) on 16 vCPUs, summing to 3.0 min.", "r²SCAN+SOC single point with band energies (38 atoms, 32 k-points, bands at 13 k-points): 60 s on 16 vCPUs (AMD EPYC).", "Together these used 2.5 vCPU-hours and 17 s of an H100."]}}